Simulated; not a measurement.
{"formula": "La2MgFeC", "space_group": "P4/mmm", "property": "electric field gradients and quadrupole couplings", "method": {"name": "r²SCAN", "program": "dft", "known_error": "In our tests on 74 crystals, none a known magnet or with a U, 83 quadrupole couplings lay typically 10% from the measured ones, but small ones can be far off, and in four salts with nearly degenerate d orbitals Fe's Mössbauer splittings were mostly 1.6 to 3 times too large."}, "notes": ["The gradients are for atoms at rest. Vzz is the tensor's principal value of largest size. A coupling is the size of eQVzz/h, for the isotope's tabulated quadrupole moment Q (Stone, IAEA, INDC(NDS)-0833, 2021).", "The gradients are those of the magnetic state, whose order, uneven filling of the orbitals or slight distortion can give a site a gradient or an asymmetry that the structure's symmetry forbids. Where it makes a site's atoms differ, the largest is given. An NQR line leaves out the hyperfine field of that order, which would split it.", "The remaining notes are on the crystal's structure and ground state.", "r²SCAN puts the magnetic metals Cr, Fe and Co too low in energy beside many of their compounds, so one that has been made can seem unstable, most of all where that element is among its competing phases.", "r²SCAN can give a metal moments that are too large, or that the real one lacks, and can choose the wrong order."], "caution": "Some of these results are doubtful; see the notes after them.", "structure": {"cell": {"a": 5.47, "c": 3.799}, "sites": [["La", "2e", 0, 0.5, 0.5], ["Mg", "1a", 0, 0, 0], ["Fe", "1c", 0.5, 0.5, 0], ["C", "1d", 0.5, 0.5, 0.5]], "relaxed_in": "r²SCAN", "starting_structure": "a calculated one from the Alexandria database"}, "values": {"sites": {"La": {"Vzz_1e21_V_per_m2": -31.4, "asymmetry": 0.01, "Vzz_axis": "at right angles to c (towards a neighbouring C)", "isotope": "139La", "quadrupole_coupling_size_MHz": 156, "highest_NQR_line_MHz": 33.5}, "Mg": {"Vzz_1e21_V_per_m2": -0.69, "asymmetry": 0.0, "isotope": "25Mg", "quadrupole_coupling_size_MHz": 3.3, "highest_NQR_line_MHz": 0.99}, "Fe": {"Vzz_1e21_V_per_m2": -12.1, "asymmetry": 0.0}, "C": {"Vzz_1e21_V_per_m2": -2.54, "asymmetry": 0.0}}}, "ground_state": {"method": "r²SCAN", "program": "dft", "energy_above_hull_meV_per_atom": 92, "magnetic_order": "antiferromagnetic"}, "notes_on_the_results": {"notes": ["Among the atoms of La, Vzz lies along 2 different directions.", "At Mg, Fe and C, a coarser mesh of k-points may change the gradient by up to a quarter, or by 0.04 × 10²¹ V/m² where it is small."]}, "run_times": {"this_property": ["r²SCAN single point with electric field gradients, 2 runs (10 atoms, spin-polarised): 17 s (810 k-points) and 2.1 min (1,694 k-points) on 16 vCPUs."]}}